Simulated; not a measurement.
{"formula": "Al9CrO12(BO3)2", "space_group": "P1", "property": "refractive index and optical absorption", "method": {"name": "r²SCAN+U by independent particles, moved to HSE06's gap, without excitons, local fields, phonons or spin–orbit coupling", "program": "dft", "known_error": "We have no test on magnets, and in our tests on 54 other crystals with direct gaps over 1.2 eV, it missed the refractive index measured below the gap by 3% on average."}, "notes": ["In a magnet one shift for all transitions is crude, and those within an ion's own shell, which colour many such crystals, are missing.", "The onsets share the error of HSE06's gap. In our tests on 44 magnetic insulators of 3d metals, HSE06 missed the measured gap, mostly an edge of absorption, by 0.7 eV on average, and was usually too wide.", "Coordinates of k are in the reciprocal axes of the conventional cell.", "The remaining notes are on the crystal's structure and ground state.", "In our tests on oxides, the gap in r²SCAN with a U missed measured ones by 0.5 eV on average, and was about as often too wide as too narrow.", "r²SCAN+U can choose the wrong magnetic order, or give one to a crystal that really has none."], "caution": "Some of these results are doubtful; see the notes after them.", "structure": {"cell": {"a": 5.722, "b": 7.715, "c": 8.049, "alpha": 90.11, "beta": 110.69, "gamma": 90.12}, "sites": [["Al", "1a", 0, 0, 0], ["Al", "1a", 0.0391, 0.3507, 0.0849], ["Al", "1a", 0.1074, 0.1831, 0.7199], ["Al", "1a", 0.1812, -0.0037, 0.3721], ["Al", "1a", 0.2913, 0.5009, 0.6008], ["Al", "1a", 0.3728, 0.6835, 0.2575], ["Al", "1a", 0.4436, 0.8495, 0.8956], ["Al", "1a", 0.4829, 0.5019, 0.9784], ["Al", "1a", 0.8755, 0.6831, 0.2549], ["Cr", "1a", 0.6043, 0.185, 0.7192], ["B", "1a", 0.7256, 0.9594, 0.4553], ["B", "1a", 0.7537, 0.4642, 0.518], ["O", "1a", 0.0746, 0.8169, 0.1517], ["O", "1a", 0.093, 0.1468, 0.1933], ["O", "1a", 0.1915, 0.9834, 0.8703], ["O", "1a", 0.192, 0.6108, 0.3965], ["O", "1a", 0.2718, 0.1091, 0.5745], ["O", "1a", 0.293, 0.4842, 0.1098], ["O", "1a", 0.3846, 0.6472, 0.7839], ["O", "1a", 0.3991, 0.3193, 0.8266], ["O", "1a", 0.4828, 0.8976, 0.3929], ["O", "1a", 0.5483, 0.7455, 0.1052], ["O", "1a", 0.5729, 0.404, 0.5813], ["O", "1a", 0.6797, 0.9769, 0.8738], ["O", "1a", 0.6931, 0.591, 0.3936], ["O", "1a", 0.7946, 0.0866, 0.5797], ["O", "1a", 0.8058, 0.4834, 0.1051], ["O", "1a", 0.8991, 0.8954, 0.3879], ["O", "1a", 0.9439, 0.2473, 0.8753], ["O", "1a", 0.9935, 0.3991, 0.5836]], "relaxed_in": "r²SCAN+U (U = 1 eV on Cr)", "starting_structure": "a calculated one from the Materials Project"}, "values": {"refractive_index_at_long_wavelengths": 1.6, "electronic_permittivity": 2.56, "refractive_index_at_589_nm": 1.61, "refractive_index_at_589_nm_by_polarisation": {"nearly perpendicular to the ab plane": 1.6, "at 11° from b": 1.61, "at 14° from a": 1.63}, "birefringence_at_long_wavelengths": 0.025, "birefringence_at_589_nm": 0.026, "abbe_number": 73, "onset_of_direct_absorption_at_1_per_μm_eV": 6.98, "onset_above_band_gap_eV": 1.38, "onset_of_direct_absorption_at_10_per_μm_eV": 7.53, "direct_absorption_at_589_nm_per_μm": 0, "efficiency_of_an_ideal_solar_cell_0.5_μm_thick_by_direct_absorption_percent": 0.0}, "ground_state": {"method": "r²SCAN+U", "program": "dft", "energy_above_hull_meV_per_atom": 7, "magnetic_order": "ferromagnetic", "kind_of_order_is_decided_in_this_method": false}, "notes_on_the_results": {"notes": ["Every transition is moved up by 1.62 eV, which makes the least direct gap 5.60 eV, as in HSE06. That is also its band gap.", "The transition across r²SCAN+U's least direct gap, at the zone-boundary point k = (0, 0.5, −0.5), is weak: its Kane energy 2|p|²/m is 0.01 eV, as a mean over polarisations. No transition at that point up to 3.0 eV higher has a mean Kane energy of 1 eV.", "Direct absorption that is under 1 per μm, but can still matter in a thick piece, begins at the least direct gap of 5.60 eV.", "Some polarisation reaches 1 per μm at 5.87 eV, but from 6.24 to 6.96 eV none does, and only at 7.20 eV do they all. The first polarisation lies at 40° from a and the last at 11° from a, 37° apart. In between, the strongest absorption falls back to 0.12 per μm, at 6.02 eV.", "Up to 13 eV, the mean ε₂, smoothed, has peaks of 1.4 at 9.4 eV and 2.0 at 10.7 eV.", "A weaker band lies below the main absorption, and the onset at 1 per μm may be either's.", "The remaining notes are on the crystal's structure and ground state.", "The magnetic order is undecided, since the lowest states are too close to rank with confidence.", "The gap depends on the order: in r²SCAN+U and on the same k-points, another state, with opposed spins and no net moment, has a gap that is 0.10 eV wider."]}, "run_times": {"this_property": ["HSE06 single point with band energies (30 atoms, 24 k-points, bands at 5 k-points, spin-polarised): 1.9 min on 16 vCPUs (AMD EPYC).", "r²SCAN+U single point with independent-particle optics, 2 runs (30 atoms, 150 k-points, spin-polarised): 2.1 min (1 k-point for the optics, 53 empty bands) and 19 min (83 empty bands) on 16 vCPUs (AMD EPYC).", "Together these used 6.2 vCPU-hours."]}}